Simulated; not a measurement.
{"formula": "La10Al5Br4", "space_group": "I4/mcm", "property": "relaxed structure and formation energy", "method": {"name": "r²SCAN+rVV10", "program": "dft", "known_error": "On compounds with a large volume per atom in our tests, it missed measured formation enthalpies by 0.06 eV per atom and volumes by 1.7% on average. Its competing phases and elements may have used any of our builds. Put on one zero, their energies agreed within 0.13 meV per atom in nine of ten, but about one magnetic run in fifty ended in another state."}, "notes": ["A learned potential took the relaxation's first steps, and DFT finished it. No distortion of lower symmetry was looked for, except any that an order of spins or orbitals brings, so the crystal may be unstable against one.", "The hull is built from a list of measured and predicted phases of these elements, in the same method. Most of those were relaxed by a learned potential and then loosely by DFT, which in a few left the potential's cell as it was.", "The states at the Fermi level are averaged over about 0.1 eV.", "A label such as La1 counts that element's sites, in the structure's order.", "The formation energy is relative to double hcp La, fcc Al and solid Br₂.", "Our list of phases has no other structure of this formula, so none was compared."], "caution": "Some of these results are doubtful; see the notes after them.", "values": {"formation_energy_eV_per_atom": -0.946, "energy_above_hull_meV_per_atom": 0, "cohesive_energy_eV_per_atom": 4.47, "band_gap_eV": 0.0, "states_at_fermi_level_per_eV_per_atom": 0.5, "unenhanced_sommerfeld_coefficient_mJ_per_K2_per_mol_of_atoms": 1.19, "density_g_per_cm3": 5.46, "volume_Å3_per_atom": 29.51, "magnetic_order": "ferrimagnetic", "kind_of_order_is_decided_in_this_method": false, "net_moment_μB_per_formula_unit": 0.03, "dimensions_of_bonding": 3, "is_polar": false, "nearest_neighbours_Å": {"Al–Al": 2.76, "La–Br": 3.1, "La–Al": 3.19}, "neighbours": {"La1": "5 Al (1 at 3.19 and 4 at 3.36 Å), 1 Br at 3.21 Å and 4 La at 3.48 Å", "La2": "5 Al (2 at 3.30, 1 at 3.35 and 2 at 3.43 Å) and 6 La at 3.48 to 4.18 Å", "La3": "5 Br (2 at 3.10, 1 at 3.20 and 2 at 3.50 Å), 3 Al (2 at 3.20 and 1 at 3.22 Å) and 3 La (1 at 4.00 and 2 at 4.07 Å)", "Al1": "10 La (2 at 3.19 and 8 at 3.43 Å)", "Al2": "1 Al at 2.76 Å and 8 La at 3.20 to 3.36 Å", "Br1": "5 La (4 at 3.10 and 1 at 3.21 Å)", "Br2": "6 La (2 at 3.20 and 4 at 3.50 Å) [BrLa₆ trigonal prism]"}, "lowest_mixture_of_other_formulas": [{"formula": "La2Al2Br", "space_group": "R-3m", "share_of_atoms": 0.474, "formation_energy_eV_per_atom": -1.038, "structure_is_from": "our own calculations"}, {"formula": "La3Al", "space_group": "P6_3/mmc", "share_of_atoms": 0.295, "formation_energy_eV_per_atom": -0.265, "structure_is_from": "the Materials Project"}, {"formula": "LaBr", "space_group": "P6_3/mmc", "share_of_atoms": 0.232, "formation_energy_eV_per_atom": -1.605, "structure_is_by_analogy": true}], "energy_above_that_mixture_meV_per_atom": -5}, "measured": ["Measured at an unlisted temperature: a = 8.271 Å and c = 32.835 Å (Mattausch et al., Zeitschrift für Kristallographie - New Crystal Structures 218, 283, 2003; COD 8100411). The relaxed volume is 0.1% smaller. In the measured cell, the relaxed fractional coordinates put every atom within 0.05 Å of its measured place.", "Measured: volume 29.56 Å³/atom (293 K, diffraction)."], "structure": {"cell": {"a": 8.252, "c": 32.943}, "sites": [["La", "8f", 0, 0, 0.1531], ["La", "16l", 0.1695, 0.6695, 0.2029], ["La", "16l", 0.1713, 0.6713, 0.0714], ["Al", "4a", 0, 0, 0.25], ["Al", "16l", 0.1181, 0.6181, 0.3655], ["Br", "8f", 0, 0, 0.0558], ["Br", "8h", 0.3578, 0.8578, 0]], "relaxed_in": "r²SCAN+rVV10", "before_relaxation": {"source": "a measured one from the Crystallography Open Database", "space_group": "I4/mcm", "cell": {"a": 8.271, "c": 32.835}, "sites": [["La", "8f", 0, 0, 0.1518], ["La", "16l", 0.1676, 0.6676, 0.2039], ["La", "16l", 0.1719, 0.6719, 0.0715], ["Al", "4a", 0, 0, 0.25], ["Al", "16l", 0.1186, 0.6186, 0.3651], ["Br", "8f", 0, 0, 0.0553], ["Br", "8h", 0.3579, 0.8579, 0]]}}, "notes_on_the_results": {"notes": ["A rougher run with slight opposed spins ended close enough in energy to parallel spins that those may not be the lowest, so the kind of order isn't decided.", "Through its 1 Br, La1 shares corners with 4 La (La–Br–La 80°). Through its 5 Br, La3 shares a face with 1 La, edges with 6 La, and corners with 8 La (La–Br–La 80 to 161°). That count leaves out Al.", "The relaxed crystal is itself among the listed phases, one from the Materials Project, and the Materials Project or the COD lists a sample in its space group.", "DFT often gives a metal weak moments that the real one lacks, so this one's may not be real."]}, "run_times": {"relaxation_and_ground_state": ["The learned potential PET-MAD, first guess at the structure, which DFT may not use (38 atoms): 10 s on 4 vCPUs (Intel Xeon).", "r²SCAN+rVV10 single point, 15 runs: from 10 s (38 atoms, 36 k-points, light settings) to 2.9 min (38 atoms, 36 k-points, spin-polarised, light settings) on 16 vCPUs (AMD EPYC), summing to 18 min.", "r²SCAN+rVV10 relaxation, 2 runs (38 atoms, 75 k-points): 41 s (5 steps) and 2.4 min (spin-polarised, 6 steps) on 16 vCPUs (AMD EPYC).", "r²SCAN+rVV10 single point with band energies (38 atoms, 72 k-points, bands at 49 k-points, spin-polarised): 4.4 min on 16 vCPUs (AMD EPYC).", "Together these used 6.8 vCPU-hours."]}}